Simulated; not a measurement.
{"formula": "CeTi2O6", "space_group": "C2/c", "property": "lattice thermal conductivity", "of": {"temperature_K": 600}, "method": {"name": "the phonons' Boltzmann equation with three-phonon, four-phonon and isotope scattering, and wave-like tunnelling between branches, on forces from r²SCAN", "program": "The DFT code, phono3py 4.13 and FourPhonon 1.3, with our own scripts for the force constants", "known_error": "In our tests near 300 K, some in PBEsol, crystals that were too anharmonic for this method or had imaginary modes came out at 0.3 to 4 times the measured value."}, "notes": ["The crystal is taken as perfectly ordered, and any mixing of its elements on one kind of site, as in a solid solution, would usually lower the conductivity, and greatly if their masses differ widely.", "Wavevectors q are in the reciprocal axes of the conventional cell.", "The remaining notes are on the crystal's structure and ground state.", "A real form can lie above another if it is made at high pressure or temperature. DFT can also misrank two forms, as r²SCAN puts rutile above anatase, and hcp Co above bcc.", "The gap in r²SCAN is typically 20 to 30% too narrow, by our tests."], "caution": "Some of these results are doubtful; see the notes after them.", "values": {"conductivity_W_per_m_K": null}, "structure": {"cell": {"a": 10.556, "b": 8.559, "c": 5.164, "beta": 114.81}, "sites": [["Ce", "4e", 0, 0.1873, 0.25], ["Ti", "8f", 0.2283, 0.4188, 0.9386], ["O", "8f", 0.1358, 0.4112, 0.5344], ["O", "8f", 0.1376, 0.0469, 0.6439], ["O", "8f", 0.1389, 0.2548, 0.04]], "relaxed_in": "r²SCAN", "starting_structure": "a calculated one from the Materials Project"}, "ground_state": {"method": "r²SCAN", "program": "dft", "energy_above_hull_meV_per_atom": 40, "magnetic_order": "none"}, "notes_on_the_results": {"notes": ["The conductivity isn't settled, since at 600 K the calculated widths of its phonons are on average 8.0% of their frequencies, and we trust this perturbation theory only up to 8%. The fitted force constants give no imaginary phonon.", "The solution itself came to 2.00 W/(m K), as a mean over directions. That and the figures below may be far off, and count as no values. In our tests, crystals that were too anharmonic mostly came out at 0.4 to 0.9 times their measured conductivities, but CuI at 4 times. The force constants were fitted to the forces in 78 randomly displaced supercells, with Born charges found by perturbation theory with r²SCAN.", "By direction, the solution came to 1.68 W/(m K) along a, 1.98 along b and 2.61 along c, and its principal values are 1.41, 1.98 and 2.61. The lowest lies 3° from the normal to b and c.", "The heat capacity is 3.27 MJ/(m³ K). In displacements as large as classical thermal motion's, the cubic forces are 20% of the harmonic ones. The strongest bonds set that figure, which says little of a loosely held atom. Over all the modes, most of which carry little heat, the phonons' widths are on average 8.0% of their frequencies. Four-phonon collisions make 15% of the scattering of those that carry the heat.", "Half of the heat is carried by phonons below 64 cm⁻¹, and nine tenths below 327, in a spectrum that reaches 777. Half is carried by free paths of over 5.8 nm, in modes that hold 0.81% of the heat capacity. Half is carried by phonons that are faster than 2.9 km/s, and half by those that live longer than 2.0 ps. These medians follow whichever modes still carry the heat, so more scattering can raise them.", "By frequency, in steps of 50 cm⁻¹ from zero, the shares of the heat are 31, 35, 7, 6, 5, 4, 3, 2 and 1%, with 5% above 450. By branch, counted from the lowest at each wavevector, the first 6 carry 20, 27, 15, 3, 1 and 2%, and the other 48 together 30%.", "These are the 8 modes with the largest shares of the heat on this mesh of 450 wavevectors, each with its number of equivalent wavevectors, its frequency, speed and lifetime, and their joint share: branch 3 at q = (0, 0, 1/9), ×2, 58 cm⁻¹, 7.6 km/s, 4.7 ps, 3.9%; branch 3 at q = (1/5, 0, 0), ×2, 40 cm⁻¹, 5.5 km/s, 6.8 ps, 2.7%; branch 1 at q = (1/5, 1/5, 0), ×4, 33 cm⁻¹, 3.3 km/s, 7.4 ps, 2.1%; branch 2 at q = (0, 1/5, 0), ×2, 30 cm⁻¹, 3.7 km/s, 9.1 ps, 2.1%; branch 2 at q = (1/5, 0, −1/9), ×2, 29 cm⁻¹, 3.5 km/s, 11 ps, 2.0%; branch 2 at q = (1/5, 1/5, −1/9), ×4, 42 cm⁻¹, 3.6 km/s, 6.0 ps, 2.0%; branch 2 at q = (0, 1/5, 1/9), ×4, 40 cm⁻¹, 3.6 km/s, 5.4 ps, 1.8%; branch 2 at q = (1/5, 1/5, 0), ×4, 38 cm⁻¹, 3.5 km/s, 5.5 ps, 1.8%. The modes nearest Γ also stand for the longer waves that the mesh misses, so their shares, and those of the lowest frequencies, depend on the mesh.", "It would be 10% higher without four-phonon scattering, the same with one isotope of each element, and the same by relaxation times, which treat every collision as resisting the flow. Tunnelling between modes gives 47% of it, or 0.93 W/(m K), which is left out of the shares of the heat above. Our own correction for the longest sound waves, which phono3py's mesh samples poorly, gives 7% of the conductivity. In grains of 100 nm, whose walls scatter every phonon, it is 1.88 W/(m K), or 94% as much. That includes 0.93 W/(m K) of tunnelling, which was calculated again with the walls' scattering added to the modes' widths. Of the heat in those grains, tunnelling aside, half is carried below 72 cm⁻¹ and nine tenths below 346, and the lowest three branches carry 59%. With tunnelling, the conductivity within such a grain is 1.57 W/(m K) along a, 1.89 along b and 2.44 along c. Tunnelling isn't calculated again for the mean values without four-phonon scattering and with one isotope of each element, but is held at 0.93 W/(m K).", "By the fitted force constants, the lowest optical mode at Γ is 74 cm⁻¹, moving the atoms mostly along b, with 80% of its kinetic energy on Ce and 14% on Ti; and the lowest mode of the waves that double the cell, at q = (1/2, 1/2, 0), is 66 cm⁻¹, with 69% of its kinetic energy on Ce, 19% on Ti and 12% on O. A mode can be low because its atoms are heavy, so these shares needn't show which atom is held most loosely.", "At 600 K its phonons are strongly damped. Heat then also shifts their frequencies, which is left out, and can change the value by a third or more.", "A separate calculation of its harmonic spectrum, by frozen waves, found no imaginary mode at its own wavevectors.", "The remaining notes are on the crystal's structure and ground state.", "Another structure of this formula, one from the Materials Project in space group C2/m, lies 35 meV per atom below the crystal."]}, "run_times": {"this_property": ["Drawing of randomly displaced supercells: 2 s on 4 vCPUs (Intel Xeon).", "r²SCAN single point, 82 runs: from 9 s (54 atoms, 12 k-points) to 50 s (90 atoms, 18 k-points) on 16 vCPUs, summing to 31 min.", "r²SCAN DFPT permittivity and Born charges with their ground state (18 atoms, 90 k-points, 144-point k-mesh for the field's response in a reduced basis): 3.6 min on 16 vCPUs (AMD EPYC).", "phono3py and FourPhonon, phonon Boltzmann transport with three-phonon scattering and randomly sampled four-phonon processes, after a fit of force constants to given forces (18 atoms, 450 three-phonon q-points): 6.4 min on 16 vCPUs (AMD EPYC).", "Together these used 11 vCPU-hours."]}}